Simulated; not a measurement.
{"formula": "K3FeTe2O9", "space_group": "P-3m1", "property": "electric field gradients and quadrupole couplings", "method": {"name": "r²SCAN+U (U = 2.5 eV on Fe)", "program": "dft", "known_error": "In our tests on 74 crystals, none a known magnet or with a U, 83 quadrupole couplings lay typically 10% from the measured ones, but small ones can be far off, and in four salts with nearly degenerate d orbitals Fe's Mössbauer splittings were mostly 1.6 to 3 times too large."}, "notes": ["The gradients are for atoms at rest. Vzz is the tensor's principal value of largest size. A coupling is the size of eQVzz/h, for the isotope's tabulated quadrupole moment Q (Stone, IAEA, INDC(NDS)-0833, 2021). A site's number counts its element's sites in the structure's order.", "Spin–orbit coupling is left out, which can move the gradients at and beside Te. In our tests it moved some heavy elements' by next to nothing, and Bi's in Bi₂Se₃ by over half.", "The gradients are those of the magnetic state, whose order, uneven filling of the orbitals or slight distortion can give a site a gradient or an asymmetry that the structure's symmetry forbids. Where it makes a site's atoms differ, the largest is given. An NQR line leaves out the hyperfine field of that order, which would split it.", "The remaining notes are on the crystal's structure and ground state.", "A non-collinear magnetic order, of which none was calculated, may be lower.", "r²SCAN+U can choose the wrong magnetic order, or give one to a crystal that really has none."], "caution": "Some of these results are doubtful; see the notes after them.", "values": {"sites": {"K1": {"Vzz_1e21_V_per_m2": -0.99, "asymmetry": 0.0, "Vzz_axis": "along c", "isotope": "39K", "quadrupole_coupling_size_MHz": 1.44, "highest_NQR_line_MHz": 0.718}, "K2": {"Vzz_1e21_V_per_m2": 0.61, "asymmetry": 0.0, "Vzz_axis": "along c", "isotope": "39K", "quadrupole_coupling_size_MHz": 0.887, "highest_NQR_line_MHz": 0.443}, "Fe": {"Vzz_1e21_V_per_m2": -0.5, "asymmetry": 0.22}, "Te": {"Vzz_1e21_V_per_m2": 5.42, "asymmetry": 0.11}, "O1": {"Vzz_1e21_V_per_m2": 19.5, "asymmetry": 0.02, "isotope": "17O", "quadrupole_coupling_size_MHz": 12.1, "highest_NQR_line_MHz": 3.62}, "O2": {"Vzz_1e21_V_per_m2": 15.6, "asymmetry": 0.01, "isotope": "17O", "quadrupole_coupling_size_MHz": 9.69, "highest_NQR_line_MHz": 2.91}}}, "structure": {"cell": {"a": 5.57, "c": 6.836}, "sites": [["K", "1a", 0, 0, 0], ["K", "2d", "1/3", "2/3", 0.3379], ["Fe", "1b", 0, 0, 0.5], ["Te", "2d", "1/3", "2/3", 0.8242], ["O", "3e", 0.5, 0, 0], ["O", "6i", 0.1698, 0.8302, 0.6744]], "relaxed_in": "r²SCAN+U (U = 2.5 eV on Fe)", "starting_structure": "a calculated one from the Alexandria database"}, "ground_state": {"method": "r²SCAN+U", "program": "dft", "energy_above_hull_meV_per_atom": 71, "magnetic_order": "antiferromagnetic"}, "notes_on_the_results": {"notes": ["At Fe, Te, O1 and O2, a coarser mesh of k-points may change the gradient by up to a quarter, or by 0.04 × 10²¹ V/m² where it is small.", "The remaining notes are on the crystal's structure and ground state.", "The electrons with a U may settle in several states, and this is the lowest that a search found in this cell.", "The crystal comes out as a metal with its U, which suits insulators: a U favours moments, and an order of charges or orbitals that would open a gap can be missed."]}, "run_times": {"this_property": ["r²SCAN+U single point with electric field gradients, 2 runs (30 atoms, spin-polarised): 71 s (288 k-points) and 78 s (135 k-points) on 16 vCPUs (Intel Xeon)."]}}